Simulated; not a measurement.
{"formula": "NiSi", "space_group": "Pnma", "property": "phonon spectrum", "method": {"name": "harmonic phonons by finite displacements in r²SCAN", "program": "The DFT code for the forces and phonopy 4.13 for the interpolation, with our own scripts for the force constants and sums", "known_error": "In our tests on crystals that r²SCAN makes metals without moments, the entropy at 298 K was typically 2% from the measured one and at worst 13% too low (13 crystals), the highest optical frequency at Γ, without any longitudinal shift, typically 4% and at worst 14% (14), and the zone's boundary wasn't tested."}, "notes": ["The force constants are from frozen waves at 8 distinct wavevectors, on a superlattice that is at least 6 Å across.", "The electrons are smeared by 0.15 eV, which weakens any anomaly that comes from the Fermi surface.", "On a superlattice under 10 Å across the displacements may be off by 5% or more, since it has few of the long waves on which they rest.", "The sums over the modes are given whether or not the crystal survives to each temperature, and leave out anharmonicity, thermal expansion and the electrons' part.", "The k-points can move a metal's low modes far: in our tests a denser mesh raised one by half in one metal, and made a large imaginary one real in another.", "An instability that the Fermi surface causes between the calculated wavevectors could be missed, as could a weak one to a uniform strain.", "The Debye temperature is that of a Debye spectrum with the same mean frequency, and can lie far from the usual one, which rests on the sound waves.", "The dispersion's lines are in the reciprocal axes of the conventional cell, and run from Γ up to the wave that doubles the primitive cell. A point with * is interpolated, which is least sure for the lowest branches, and can make a real mode imaginary. On a superlattice under 10 Å across, a low mode with * can be off by half or more, as one was in our test of HfVGe.", "Wavevectors q are in the reciprocal axes of the conventional cell."], "caution": "The crystal's structure or ground state is in some doubt; see the notes after the results.", "values": {"has_imaginary_modes": false, "highest_frequency_cm-1": 413, "optical_frequencies_at_gamma_cm-1": [159, 171, 189, 198, 208, 226, 228, 237, 263, 287, 301, 303, 304, 332, 334, 343, 347, 368, 394, 396, 413], "frequencies_at_zone_boundary_cm-1": {"q = (0, 0, 1/2)": [112, 112, 131, 131, 177, 177, 185, 185, 220, 220, 243, 243, 301, 301, 316, 316, 323, 323, 343, 343, 386, 386, 410, 410], "q = (0, 1/2, 1/2)": [125, 125, 149, 149, 195, 195, 211, 211, 215, 215, 247, 247, 264, 264, 290, 290, 358, 358, 381, 381, 391, 391, 400, 400], "q = (1/2, 0, 0)": [131, 131, 135, 135, 180, 180, 185, 185, 213, 213, 239, 239, 289, 289, 313, 313, 317, 317, 342, 342, 381, 381, 403, 403], "q = (1/2, 0, 1/2)": [138, 138, 156, 156, 159, 159, 162, 162, 234, 234, 236, 236, 298, 298, 317, 317, 320, 320, 341, 341, 383, 383, 404, 404], "q = (1/2, 1/2, 0)": [139, 139, 139, 139, 193, 193, 193, 193, 221, 221, 221, 221, 272, 272, 272, 272, 378, 378, 378, 378, 381, 381, 381, 381], "q = (1/2, 1/2, 1/2)": [145, 145, 145, 145, 188, 188, 188, 188, 208, 208, 208, 208, 280, 280, 280, 280, 371, 371, 371, 371, 392, 392, 392, 392], "q = (0, 1/2, 0)": [154, 154, 175, 175, 187, 187, 193, 193, 212, 212, 222, 222, 287, 287, 289, 289, 363, 363, 373, 373, 383, 383, 392, 392]}, "dispersion_cm-1": {"(ζ, 0, 0)": {"ζ = 0": [0, 0, 0, 159, 171, 189, 198, 208, 226, 228, 237, 263, 287, 301, 303, 304, 332, 334, 343, 347, 368, 394, 396, 413], "ζ = 1/8*": [37, 38, 55, 161, 169, 185, 197, 206, 220, 227, 242, 264, 284, 302, 304, 304, 332, 333, 339, 347, 368, 393, 397, 412], "ζ = 1/4*": [73, 74, 108, 162, 165, 175, 194, 202, 208, 229, 244, 262, 278, 301, 304, 306, 328, 331, 336, 346, 370, 392, 399, 409], "ζ = 3/8*": [105, 106, 149, 154, 159, 172, 187, 197, 201, 233, 236, 249, 281, 296, 307, 311, 322, 323, 339, 345, 375, 388, 401, 405], "ζ = 1/2": [131, 131, 135, 135, 180, 180, 185, 185, 213, 213, 239, 239, 289, 289, 313, 313, 317, 317, 342, 342, 381, 381, 403, 403]}, "(0, ζ, 0)": {"ζ = 0": [0, 0, 0, 159, 171, 189, 198, 208, 226, 228, 237, 263, 287, 301, 303, 304, 332, 334, 343, 347, 368, 394, 396, 413], "ζ = 1/8*": [53, 57, 80, 165, 170, 190, 191, 208, 225, 231, 236, 255, 276, 290, 304, 315, 340, 341, 345, 351, 368, 393, 394, 410], "ζ = 1/4*": [102, 109, 142, 167, 176, 180, 192, 208, 219, 223, 241, 249, 255, 275, 303, 324, 341, 355, 362, 363, 369, 389, 391, 402], "ζ = 3/8*": [140, 152, 161, 171, 175, 180, 201, 204, 211, 219, 224, 235, 269, 274, 298, 309, 355, 363, 367, 376, 379, 382, 391, 395], "ζ = 1/2": [154, 154, 175, 175, 187, 187, 193, 193, 212, 212, 222, 222, 287, 287, 289, 289, 363, 363, 373, 373, 383, 383, 392, 392]}, "(0, 0, ζ)": {"ζ = 0": [0, 0, 0, 159, 171, 189, 198, 208, 226, 228, 237, 263, 287, 301, 303, 304, 332, 334, 343, 347, 368, 394, 396, 413], "ζ = 1/8*": [31, 35, 49, 155, 172, 191, 197, 200, 225, 233, 237, 257, 289, 304, 304, 305, 329, 336, 341, 346, 369, 395, 397, 412], "ζ = 1/4*": [61, 70, 95, 146, 175, 184, 194, 196, 224, 239, 239, 241, 292, 306, 307, 310, 326, 336, 339, 346, 372, 398, 400, 411], "ζ = 3/8*": [89, 102, 132, 134, 164, 180, 190, 197, 222, 222, 242, 242, 297, 304, 311, 316, 321, 329, 341, 345, 378, 393, 405, 411], "ζ = 1/2": [112, 112, 131, 131, 177, 177, 185, 185, 220, 220, 243, 243, 301, 301, 316, 316, 323, 323, 343, 343, 386, 386, 410, 410]}}, "density_of_states": {"bin_width_cm-1": 25, "percent_of_modes": [0, 0, 0, 1, 3, 7, 9, 11, 10, 9, 4, 9, 5, 6, 9, 16, 3]}, "mean_frequency_cm-1": 264, "mean_frequency_by_element_cm-1": {"Ni": 215, "Si": 313}, "debye_temperature_of_the_mean_frequency_K": 506, "widest_gap_cm-1": 0, "zero_point_energy_meV_per_atom": 49.0, "vibrational_free_energy_meV_per_atom": {"50 K": 49, "100 K": 48, "200 K": 38, "298 K": 19, "600 K": -79, "1000 K": -267}, "vibrational_entropy_J_per_K_mol_atoms": {"50 K": 0.7, "100 K": 4.6, "200 K": 14.4, "298 K": 22.5, "600 K": 38.6, "1000 K": 51.0}, "isochoric_heat_capacity_J_per_K_mol_atoms": {"50 K": 2.4, "100 K": 9.6, "200 K": 18.4, "298 K": 21.6, "600 K": 24.0, "1000 K": 24.6}, "isochoric_specific_heat_at_298_K_J_per_g_K": 0.498, "mean_on_site_force_constant_N_per_m": {"Ni": 178, "Si": 173}, "rms_displacement_along_one_axis_at_298_K_Å": {"Ni": 0.065, "Si": 0.068}, "rms_displacement_along_one_axis_at_0_K_Å": {"Ni": 0.039, "Si": 0.047}, "rms_displacement_by_axis_at_298_K_Å": {"Ni": {"a": 0.061, "b": 0.07, "c": 0.062}, "Si": {"a": 0.067, "b": 0.066, "c": 0.07}}}, "measured": ["The measured heat capacity is 22.77 J/(K·mol of atoms), at 298 K, by adiabatic calorimetry (Acker et al., Thermochimica Acta, 1999).", "The measured standard entropy is 23.79 J/(K·mol of atoms), at 298 K, by adiabatic calorimetry (Acker et al., Thermochimica Acta, 1999).", "The measured highest Raman-active phonon that isn't an LO mode is 398 cm⁻¹, the highest of the Raman lines seen, at room temperature, by Raman scattering, on a polycrystalline film (Karabko et al., Journal of Applied Physics, 2009).", "A measured heat capacity is at constant pressure, and so tends to lie above one at constant volume. It also includes any share of the spins and of the conduction electrons.", "A measured entropy includes any share of the spins and of the conduction electrons, and what expansion adds, which a value at a fixed volume leaves out.", "A measured frequency includes anharmonicity, which a harmonic one leaves out, and a mode that the measurement doesn't see can lie higher.", "Measured: Debye temperature 497 K (single crystal, calorimetric, T^3 term of the low-temperature specific heat).", "Measured: heat capacity 10.9 cal/(mol K) (293 K).", "Measured: heat capacity 45.63 J/(mol K) (293 K).", "Measured: standard entropy 10.634 cal/(mol K) (298 K).", "Measured: standard entropy 44.4 J/(mol K) (298 K).", "Measured: standard entropy 44.4 J/(mol K), or 22.2 J/(K·mol of atoms) (298 K)."], "structure": {"cell": {"a": 5.105, "b": 3.353, "c": 5.559}, "sites": [["Ni", "4c", 0.0079, 0.25, 0.1888], ["Si", "4c", 0.1787, 0.25, 0.584]], "relaxed_in": "r²SCAN", "starting_structure": "a measured one from the Crystallography Open Database"}, "ground_state": {"method": "r²SCAN", "program": "dft", "energy_above_hull_meV_per_atom": 0, "magnetic_order": "none"}, "notes_on_the_results": {"notes": ["The zone's boundary is listed only where a wave doubles the cell. The softest mode there has 72% of its kinetic energy on Ni and 28% on Si, and moves the atoms mostly along b. Ni moves furthest.", "The spectrum has no gap wider than 6 cm⁻¹.", "The remaining notes are on the crystal's structure and ground state.", "Learned potentials relaxed some other structures of this formula and put them higher, and DFT didn't calculate them, so one may still be lower."]}, "run_times": {"this_property": ["r²SCAN single point (8 atoms, 1,024 k-points): 13 s on 4 vCPUs (AMD EPYC).", "r²SCAN single point, 32 runs: from 22 s (8 atoms, 1,024 k-points) to 2.1 min (16 atoms, 512 k-points) on 16 vCPUs, summing to 34 min.", "phonopy, phonon spectrum and thermal properties from given force constants (8 atoms): 2 s on 4 vCPUs (AMD EPYC).", "phonopy, phonon density of states from given force constants (8 atoms): 2 s on 4 vCPUs (AMD EPYC).", "phonopy, phonon dispersion from given force constants (8 atoms): 2 s on 4 vCPUs (AMD EPYC).", "Together these used 9.0 vCPU-hours."]}}